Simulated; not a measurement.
{"formula": "CdZn2S3", "space_group": "Cc", "property": "vacancy", "of": {"defect": "Zn vacancy", "site": ["Zn", "4a", 0.0017, 0.2547, 0.5038], "charge": 0}, "method": {"name": "r²SCAN supercell, relaxed in a fixed cell", "program": "dft", "known_error": "In 25 pure metals the vacancy's energy was 0.3 eV from the measured one on average and up to 1.1 eV off, and five vacancies other than O's in compounds with a gap were 0.2 to 1.1 eV too low; no alloy or metallic compound was checked, and of magnetic compounds only two oxides, whose O vacancies were 0.3 and 0.9 eV too high."}, "notes": ["It is in a supercell of 60 atoms that repeats every 11.0 Å.", "In the compound the chemical potential of Zn is at most its element's, and wherever it is lower, the vacancy costs less by as much.", "Only the neutral defect was calculated, though in a crystal with a gap a charged one may cost less.", "An element's sites are numbered in the order in which the structure lists them.", "The remaining notes are on the crystal's structure and ground state.", "The gap in r²SCAN is typically 20 to 30% too narrow, by our tests."], "values": {"formation_energy_with_its_atom_put_in_its_element_eV": 4.46, "element_as": "hcp Zn (space group P6_3/mmc)", "change_of_net_moment_muB": 0.0}, "structure": {"cell": {"a": 6.787, "b": 11.804, "c": 6.76, "beta": 109.08}, "sites": [["Cd", "4a", 0, 0.0869, 0], ["Zn", "4a", 0.0004, 0.417, 0.0028], ["Zn", "4a", 0.0017, 0.2547, 0.5038], ["S", "4a", 0.1053, 0.4185, 0.3696], ["S", "4a", 0.1357, 0.2625, 0.8717], ["S", "4a", 0.1386, 0.0947, 0.3946]], "relaxed_in": "r²SCAN", "starting_structure": "a calculated one from the Alexandria database"}, "ground_state": {"method": "r²SCAN", "program": "dft", "energy_above_hull_meV_per_atom": 10, "magnetic_order": "none"}, "notes_on_the_results": {"notes": ["Of the sites that DFT relaxed, the cheapest is Zn2. With no atom moved, it would take 4.86 eV in a run without spin, and perhaps far less with spin.", "Relaxing moves the nearest atoms: 4 S by between 0.81 Å inwards and 0.02 Å outwards. That counts only the distance from the site, and the whole move is up to 1.30 Å. The distances that shorten by 0.4 Å or more, to under 3.6 Å, are 1 S–S from 3.76 to 2.12 Å and 1 Cd–Zn from 3.92 to 3.50 Å.", "The crystal's gap in r²SCAN is 2.18 eV, and the vacancy leaves no level deep in it, and no free electrons or holes. Its empty levels lie down to about 0.1 eV under the conduction band, and its filled levels lie up to about 0.1 eV above the valence band.", "A learned potential (PET-OMat) gave DFT its first guesses, and found no other low minimum by pushing the atoms around this vacancy. Eight further starting structures for DFT had a new bond between two of the vacancy's anions. One of those gave the lowest form. Also relaxed: Zn1 from a starting structure with bonded anions, 0.04 eV higher (its largest move is S's 1.06 Å and its shortest new contact is S–S at 2.12 Å); Zn2 from a starting structure with bonded anions, 0.10 eV higher (its largest move is S's 1.12 Å and its shortest new contact is S–S at 2.13 Å); Zn1 from a starting structure with bonded anions, 0.14 eV higher (its largest move is S's 1.20 Å and its shortest new contact is S–S at 2.12 Å); Zn1 from its first guess, 0.19 eV higher; Zn2 from its first guess, 0.19 eV higher; Zn2 from a starting structure with bonded anions, 0.20 eV higher; Zn1 from a starting structure with bonded anions, 0.20 eV higher."]}, "run_times": {"this_property": ["The learned potential PET-OMat, relaxations of a supercell with a vacancy (59 atoms, 2 defect positions): 29 s on 16 vCPUs (Intel Xeon).", "r²SCAN relaxation in a fixed cell, 4 runs (59 atoms, 6 k-points, 4 steps): from 17 s to 52 s (spin-polarised) on 16 vCPUs (AMD EPYC), summing to 2.2 min.", "r²SCAN single point, 5 runs: from 13 s (12 atoms, 30 k-points) to 1.9 min (59 atoms, 6 k-points, spin-polarised) on 4 vCPUs, summing to 4.3 min.", "r²SCAN single point, 2 runs (59 atoms, 6 k-points, spin-polarised): 24 to 34 s each on 16 vCPUs.", "r²SCAN single point, 22 runs (59 atoms): from 20 s (6 k-points, spin-polarised) to 69 s (18 k-points) on 16 vCPUs, summing to 14 min.", "r²SCAN relaxation in a fixed cell, 9 runs (6 k-points): from 18 s (60 atoms, 5 steps) to 47 s (59 atoms, 10 steps) on 16 vCPUs, summing to 5.5 min.", "Together these used 6.6 vCPU-hours.", "Its runs, timed or not, include those on the perfect crystal, but not any shared ones behind its element's energy."]}}